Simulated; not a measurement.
{"formula": "V17Mn3Si12", "space_group": "Amm2", "property": "electric field gradients and quadrupole couplings", "method": {"name": "r²SCAN", "program": "dft", "known_error": "In our tests on 74 crystals, none a known magnet or with a U, 83 quadrupole couplings lay typically 10% from the measured ones, but small ones can be far off, and in four salts with nearly degenerate d orbitals Fe's Mössbauer splittings were mostly 1.6 to 3 times too large."}, "notes": ["The gradients are for atoms at rest. Vzz is the tensor's principal value of largest size. A coupling is the size of eQVzz/h, for the isotope's tabulated quadrupole moment Q (Stone, IAEA, INDC(NDS)-0833, 2021). A site's number counts its element's sites in the structure's order.", "The gradients are those of the magnetic state, whose order, uneven filling of the orbitals or slight distortion can give a site a gradient or an asymmetry that the structure's symmetry forbids. Where it makes a site's atoms differ, the largest is given. An NQR line leaves out the hyperfine field of that order, which would split it.", "The remaining notes are on the crystal's structure and ground state.", "r²SCAN can give a metal moments that are too large, or that the real one lacks, and can choose the wrong order."], "structure": {"cell": {"a": 13.14, "b": 13.142, "c": 4.702}, "sites": [["V", "2a", 0, 0, 0], ["V", "8f", 0.1001, 0.1758, 0.2484], ["V", "8f", 0.177, 0.0994, 0.7527], ["V", "8f", 0.3237, 0.0999, 0.2511], ["V", "8f", 0.4008, 0.1775, 0.7521], ["Mn", "2a", 0, 0, 0.5002], ["Mn", "2b", 0.5, 0, 0.5017], ["Mn", "2b", 0.5, 0, 1.0019], ["Si", "4c", 0.1648, 0, 0.2538], ["Si", "4c", 0.3389, 0, 0.7523], ["Si", "4d", 0, 0.1648, 0.7456], ["Si", "4e", 0.5, 0.1606, 0.252], ["Si", "8f", 0.2503, 0.2497, 0.5011]], "relaxed_in": "r²SCAN", "starting_structure": "a calculated one from the Materials Project"}, "values": {"sites": {"V1": {"Vzz_1e21_V_per_m2": -3.61, "asymmetry": 0.02, "Vzz_axis": "along c (towards a neighbouring Mn)", "isotope": "51V", "quadrupole_coupling_size_MHz": 4.54, "highest_NQR_line_MHz": 0.973}, "V2": {"Vzz_1e21_V_per_m2": -2.1, "asymmetry": 0.33, "Vzz_axis": "at 58° to its shortest bond (to Si)", "isotope": "51V", "quadrupole_coupling_size_MHz": 2.64, "highest_NQR_line_MHz": 0.559}, "V3": {"Vzz_1e21_V_per_m2": -1.92, "asymmetry": 0.51, "Vzz_axis": "towards a neighbouring V", "isotope": "51V", "quadrupole_coupling_size_MHz": 2.42, "highest_NQR_line_MHz": 0.504}, "V4": {"Vzz_1e21_V_per_m2": -2.64, "asymmetry": 0.07, "Vzz_axis": "at 57° to its shortest bond (to Si)", "isotope": "51V", "quadrupole_coupling_size_MHz": 3.32, "highest_NQR_line_MHz": 0.711}, "V5": {"Vzz_1e21_V_per_m2": -2.34, "asymmetry": 0.14, "Vzz_axis": "towards a neighbouring V", "isotope": "51V", "quadrupole_coupling_size_MHz": 2.94, "highest_NQR_line_MHz": 0.63}, "Mn1": {"Vzz_1e21_V_per_m2": -3.14, "asymmetry": 0.07, "isotope": "55Mn", "quadrupole_coupling_size_MHz": 25.1, "highest_NQR_line_MHz": 7.52}, "Mn2": {"Vzz_1e21_V_per_m2": -6.33, "asymmetry": 0.01, "isotope": "55Mn", "quadrupole_coupling_size_MHz": 50.5, "highest_NQR_line_MHz": 15.2}, "Mn3": {"Vzz_1e21_V_per_m2": -6.38, "asymmetry": 0.03, "isotope": "55Mn", "quadrupole_coupling_size_MHz": 50.9, "highest_NQR_line_MHz": 15.3}, "Si1": {"Vzz_1e21_V_per_m2": 3.19, "asymmetry": 0.18}, "Si2": {"Vzz_1e21_V_per_m2": 2.93, "asymmetry": 0.1}, "Si3": {"Vzz_1e21_V_per_m2": 3.12, "asymmetry": 0.22}, "Si4": {"Vzz_1e21_V_per_m2": 2.99, "asymmetry": 0.02}, "Si5": {"Vzz_1e21_V_per_m2": 2.55, "asymmetry": 0.04}}}, "ground_state": {"method": "r²SCAN", "program": "dft", "energy_above_hull_meV_per_atom": 6, "magnetic_order": "ferrimagnetic"}, "notes_on_the_results": {"notes": ["By Löwdin's projections, V1's d orbitals hold 4.03 electrons, and dxy + dx²−y² − (dxz + dyz)/2 − dz² is −0.10, with z along the axis of Vzz; V4's d orbitals hold 4.08 electrons, and dxy + dx²−y² − (dxz + dyz)/2 − dz² is −0.15, with z along the axis of Vzz; V5's d orbitals hold 4.08 electrons, and dxy + dx²−y² − (dxz + dyz)/2 − dz² is −0.15, with z along the axis of Vzz. These counts move charge from anions to cations, so they compare only between sites with like neighbours, and to about 0.03 electron. A positive imbalance makes Vzz more positive, but uneven p orbitals, which aren't counted, often outweigh it.", "At Mn1, Mn2, Mn3, Si1, Si2, Si3, Si4 and Si5, a coarser mesh of k-points may change the gradient by up to a quarter, or by 0.04 × 10²¹ V/m² where it is small."]}, "run_times": {"this_property": ["r²SCAN single point with electric field gradients, 2 runs (32 atoms, spin-polarised): 4.3 min (180 k-points) and 6.0 min (288 k-points) on 16 vCPUs.", "r²SCAN single point (32 atoms, 288 k-points, spin-polarised): 5.5 min on 16 vCPUs (AMD EPYC).", "Together these used 4.2 vCPU-hours."]}}